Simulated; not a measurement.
{"fragment": "C2H4", "formula": "C2H4", "face": "RhAl(110)", "about": "Part of a network of reactions for the thermal atomic layer deposition of RhAl on itself. The slab was cut from the crystal at rev-vdW-DF2's lattice (a = 2.990 Å), and is 6.4 Å thick, with its lowest 50% of atoms held and Al and Rh outermost. In rev-vdW-DF2 it had the lowest surface energy of 8 endings of 5 low-index faces that aren't polar, each in its smallest cell, at chemical potentials midway between those of the film's equilibria with its two neighbouring solids. In rev-vdW-DF2's tests of this slab with Cl, CO and an adatom, a finer k-mesh than the energies' moved an energy of adsorption by up to 0.04 eV (2.3%), a wider cell (where the site was the same) by 0.009 eV (0.5%), and more held layers by 0.06 eV (3.7%), where the percentages are of those energies' mean size.", "method": "Plane-wave PAW DFT. rev-vdW-DF2 made the structures and vibrations, from starts that learned potentials proposed, and r²SCAN+rVV10, optB88-vdW and RPBE are single points on those structures. optB88-vdW is close kin to rev-vdW-DF2, so their agreement shows little, and RPBE has no dispersion, so it binds large fragments too weakly. A star marks what is adsorbed. Each fragment is alone in its cell on a clean face, where a film that grows is crowded and rough. Energies are electronic, with no zero-point energy unless they say so. The slab is Al32Rh32, with its lowest 32 atoms held, in a cell of 1.01 nm² by 22.5 Å, with a dipole correction. Its k-mesh is 2×2 shifted for structures and 3×3 for energies, which are extrapolated from a Gaussian smearing of 0.2 eV. Each energy had a search for lower electronic states. rev-vdW-DF2's also tested for a magnet, and the other methods have spin only where it found one. Free molecules and solids were relaxed in rev-vdW-DF2 too, in cells and meshes of their own, and each method has one cutoff for them and the slab. Atoms count as bonded within 1.22 times the sum of their covalent radii plus 0.1 Å, and hollows of different stacking aren't told apart. Wavenumbers are with the slab held still, so by the reduced mass the stretch of a bond to one of its atoms is too low, by up to about half where that atom is much the lighter.", "search": "The learned potential PET-MAD relaxed 40 starts, which were made by docking it at random sites. It then tried 16 changes to the lowest. Another learned potential relaxed 96 more starts. DFT relaxed 3 of the proposed structures.", "known_errors": ["Against 9 binding energies of H, O and small molecules on Ru, Rh and Ir, derived from measurements, the mean absolute error was 0.33 eV (29% of the mean size) in rev-vdW-DF2, 0.49 (43%) in r²SCAN+rVV10, 0.33 (29%) in optB88-vdW and 0.29 (25%) in RPBE. In rev-vdW-DF2, all of them were too strong. RPBE's error is mostly that of NH₃ and two alkanes, which it binds too weakly or not at all. In rev-vdW-DF2, 7 differences between them of over 0.2 eV (0.61 on average) were 25% off, and 100% had the right sign. So rev-vdW-DF2 missed our pass mark (0.2 eV and 25%, with differences under 50% off and 85% right in sign). Trends between faces are barely tested. No measured case had a halogen, a precursor or a large ligand, or was on Mo or a compound.", "A random 75 early fragments were searched again, about three times as hard and from another seed. In rev-vdW-DF2 that found a state over 0.1 eV lower (3% of a mean formation energy) in 6 of them, by at most 0.8 eV. The larger ones among them had had about 50 to 65 starts on PET-MAD, where later ones have 112."], "adsorption_energy_eV": {"reaction": "C2H4(g) → C2H4*", "rev-vdW-DF2": -1.1, "r²SCAN+rVV10": -1.27, "optB88-vdW": -1.03, "RPBE": -0.45, "range": "0.82 eV, 85% of their mean size (0.24 eV without RPBE)", "signs": "agree"}, "formation_energy_eV": {"reaction": "2 CH4(g) → C2H4* + 2 H2(g)", "rev-vdW-DF2": 1.25, "r²SCAN+rVV10": 1.34, "optB88-vdW": 1.28, "RPBE": 1.97, "range": "0.72 eV, 49% of their mean size (0.09 eV without RPBE)", "signs": "agree"}, "desorption": {"about": "Whole, by detailed balance with an ideal gas, assuming that every collision sticks with no barrier, on 15 sites a nm². It may react sooner. The adsorbate's atoms vibrate harmonically on a rigid slab, with imaginary modes and those under 50 cm⁻¹ raised to that, which understates the entropy of what is loosely bound.", "°C": [200, 300, 400], "rev-vdW-DF2_zero_point_change_on_adsorbing_eV": 0.06, "free_energy_of_adsorption_at_10_Pa_eV": {"rev-vdW-DF2": [0.08, 0.32, 0.55], "r²SCAN+rVV10": [-0.09, 0.15, 0.38], "optB88-vdW": [0.16, 0.39, 0.62], "RPBE": [0.73, 0.97, 1.2]}, "log10_rate_constant_per_s": {"rev-vdW-DF2": [5.1, 6.9, 8.2], "r²SCAN+rVV10": [3.3, 5.5, 7.0], "optB88-vdW": [5.8, 7.6, 8.8], "RPBE": [12.0, 12.6, 13.1], "range": [8.7, 7.1, 6.1], "range_without_RPBE": [2.5, 2.1, 1.8]}}, "in_rev-vdW-DF2": {"bonded": "C to 1 Rh (×2)", "bonds_to_the_slab_Å": {"C1–Rh(s)": [2.23], "C4–Rh(s)": [2.23]}, "own_bonds_Å": {"C1–H2": 1.09, "C1–H3": 1.09, "C1–C4": 1.41, "C4–H5": 1.09, "C4–H6": 1.09}, "bader_charge_e": -0.17, "bader_charges_e": {"C1": -0.13, "H2": 0.02, "H3": 0.03, "C4": -0.13, "H5": 0.03, "H6": 0.02}, "work_function_eV": {"clean": 5.05, "with_it": 4.61}, "d_band_centre_of_the_bonded_atoms_when_clean_eV": -1.61, "largest_move_of_a_slab_atom_Å": 0.2, "wavenumbers_cm-1": "47 102 110 293 426 685 826 878 949 972 1178 1192 1388 1459 3004 3005 3068 3090", "poses_and_their_eV_above_it_on_the_structures_mesh": [["C to 1 Rh (×2)", 0.0], ["C to 1 Al and 1 Rh (×2)", 0.73]], "structure_Å": "C1 0.00 0.00 2.13; H2 -1.00 -0.34 2.41; H3 0.21 1.04 2.40; C4 1.06 -0.93 2.13; H5 0.85 -1.97 2.40; H6 2.06 -0.59 2.41; Rh(s) 0.53 -0.46 0.01"}, "run_times": ["a search for a fragment's poses with the learned potential PET-MAD (70 atoms): 115 s on 16 vCPUs (AMD EPYC).", "relaxations with a learned potential, and not DFT (70 atoms): 6 s on one shared H100.", "rev-vdW-DF2 relaxation of a slab, 4 runs (64 to 70 atoms): 21 to 336 s each on 16 vCPUs (AMD EPYC, Intel Xeon).", "rev-vdW-DF2 single point on a slab, with a search for lower electronic states, 3 runs (64 to 70 atoms): 12 to 270 s each on 16 vCPUs (AMD EPYC).", "r²SCAN+rVV10 single point on a slab, with a search for lower electronic states, 2 runs (64 to 70 atoms): 55 to 119 s each on 16 vCPUs (AMD EPYC, Intel Xeon).", "optB88-vdW single point on a slab, with a search for lower electronic states, 2 runs (64 to 70 atoms): 19 to 30 s each on 16 vCPUs (AMD EPYC).", "RPBE single point on a slab, with a search for lower electronic states, 2 runs (64 to 70 atoms): 16 to 25 s each on 16 vCPUs (AMD EPYC).", "rev-vdW-DF2 force constants of an adsorbate by finite differences in the DFT code (70 atoms): 281 s on 16 vCPUs (AMD EPYC)."]}